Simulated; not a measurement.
{"formula": "HfZrNi", "space_group": "Fmmm", "property": "electric field gradients and quadrupole couplings", "method": {"name": "r²SCAN", "program": "our DFT code", "known_error": "In our tests on 74 crystals, 83 quadrupole couplings of various elements lay typically 10% from the measured ones, and within 25% four times in five, though small ones can be far off."}, "notes": ["The gradients are for atoms at rest. Vzz is the tensor's principal value of largest size. A coupling is the size of eQVzz/h, for the isotope's tabulated quadrupole moment Q (Stone, IAEA, INDC(NDS)-0833, 2021).", "Spin–orbit coupling is left out, which can move the gradients at and beside Hf. In our tests it moved some heavy elements' by next to nothing, and Bi's in Bi₂Se₃ by over half.", "The gradient at Ni is less sure than the known error says. In our repeats of gradients over 0.3 × 10²¹ V/m² that passed our other checks, our DFT code's and VASP's sizes differed by over a quarter at 17 of 48 sites of Ni and 12 of 44 of Ir, against 4% of all others."], "caution": "Some of these results are doubtful; see the notes after them.", "structure": {"cell": {"a": 5.21, "b": 8.805, "c": 9.419}, "sites": [["Hf", "8i", 0, 0, 0.1612], ["Zr", "8h", 0, 0.3338, 0], ["Ni", "8f", 0.25, 0.25, 0.25]], "relaxed_in": "r²SCAN", "starting_structure": "a calculated one from the Alexandria database"}, "values": {"sites": {"Hf": {"Vzz_1e21_V_per_m2": -11.6, "asymmetry": 0.08, "Vzz_axis": "along b", "isotope": "177Hf", "quadrupole_coupling_size_MHz": 948, "highest_NQR_line_MHz": 203}, "Zr": {"Vzz_1e21_V_per_m2": -10.6, "asymmetry": 0.8, "isotope": "91Zr", "quadrupole_coupling_size_MHz": 45.1, "highest_NQR_line_MHz": 12.3}, "Ni": {"Vzz_1e21_V_per_m2": -1.54, "asymmetry": 0.56, "isotope": "61Ni", "quadrupole_coupling_size_MHz": 6.04, "highest_NQR_line_MHz": 3.18}}}, "ground_state": {"method": "r²SCAN", "program": "our DFT code", "energy_above_hull_meV_per_atom": 19, "magnetic_order": "none"}, "notes_on_the_results": {"notes": ["At Zr and Ni, a coarser mesh of k-points may change the gradient by up to a quarter, or by 0.04 × 10²¹ V/m² where it is small."]}, "run_times": {"this_property": ["Our DFT code, r²SCAN single point with electric field gradients, 2 runs (6 atoms): 15 s (1,920 k-points) and 26 s (16×16×16 k-mesh) on 16 vCPUs (AMD EPYC)."]}}